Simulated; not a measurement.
{"formula": "Cs4Mg3H10", "space_group": "Cmce", "property": "lattice thermal conductivity", "of": {"temperature_K": 600}, "method": {"name": "the phonons' Boltzmann equation with three-phonon, four-phonon and isotope scattering, and wave-like tunnelling between branches, on forces from r²SCAN", "program": "The DFT code, phono3py 4.13 and FourPhonon 1.3, with our own scripts for the force constants", "known_error": "In our tests near 300 K, some in PBEsol, crystals that were too anharmonic for this method or had imaginary modes came out at 0.3 to 4 times the measured value."}, "notes": ["An element's sites are numbered in the order in which the structure lists them.", "Wavevectors q are in the reciprocal axes of the conventional cell.", "The remaining notes are on the crystal's structure and ground state.", "The measured crystal that matches it was made under high pressure, and may be only metastable at normal pressure.", "The gap in r²SCAN is typically 20 to 30% too narrow, by our tests."], "caution": "Some of these results are doubtful; see the notes after them.", "structure": {"cell": {"a": 6.236, "b": 14.729, "c": 13.708}, "sites": [["Cs", "8f", 0, 0.0464, 0.3609], ["Cs", "8f", 0, 0.2459, 0.1056], ["Mg", "4a", 0, 0, 0], ["Mg", "8f", 0, 0.1168, 0.8441], ["H", "8e", 0.25, 0.3918, 0.25], ["H", "8f", 0, 0.0235, 0.1416], ["H", "8f", 0, 0.2553, 0.3535], ["H", "16g", 0.2056, 0.0945, 0.9603]], "relaxed_in": "r²SCAN", "starting_structure": "a measured one, of the deuterated compound, from the Crystallography Open Database"}, "values": {"conductivity_W_per_m_K": null}, "ground_state": {"method": "r²SCAN", "program": "dft", "energy_above_hull_meV_per_atom": 0, "magnetic_order": "none"}, "notes_on_the_results": {"notes": ["The conductivity isn't settled, since in displacements as large as thermal motion's at 600 K the cubic forces are 31.4% of the harmonic ones, and we trust force constants of the lattice at rest only up to 30%. The fitted force constants give no imaginary phonon.", "Its phonons' widths are on average 11.6% of their frequencies, where we trust this perturbation theory only up to 8%. The solution itself came to 1.05 W/(m K), as a mean over directions. That and the figures below may be far off, and count as no values. In our tests, crystals that were too anharmonic mostly came out at 0.4 to 0.9 times their measured conductivities, but CuI at 4 times. The force constants were fitted to the forces in 44 randomly displaced supercells, with Born charges found by perturbation theory with r²SCAN.", "By direction, the solution came to 1.34 W/(m K) along a, 0.94 along b and 0.87 along c.", "The heat capacity is 1.86 MJ/(m³ K). In displacements as large as classical thermal motion's, the cubic forces are 31% of the harmonic ones. The strongest bonds set that figure, which says little of a loosely held atom. Over all the modes, most of which carry little heat, the phonons' widths are on average 11.6% of their frequencies. Four-phonon collisions make 22% of the scattering of those that carry the heat.", "Half of the heat is carried by phonons below 32 cm⁻¹, and nine tenths below 75, in a spectrum that reaches 1267 and whose widest gap runs from 263 to 376. Half is carried by free paths of over 17 nm, in modes that hold 0.71% of the heat capacity. Half is carried by phonons that are faster than 1.8 km/s, and half by those that live longer than 10 ps. These medians follow whichever modes still carry the heat, so more scattering can raise them.", "By frequency, in steps of 100 cm⁻¹ from zero, the shares of the heat are 90, 3, 1, 0, 1 and 1%, with 4% above 600. By branch, counted from the lowest at each wavevector, the first 6 carry 19, 24, 18, 8, 7 and 3%, and the other 96 together 22%.", "These are the 8 modes with the largest shares of the heat on this mesh of 162 wavevectors, each with its number of equivalent wavevectors, its frequency, speed and lifetime, and their joint share: branch 3 at q = (1/9, 1/3, 0), ×4, 31 cm⁻¹, 3.0 km/s, 14 ps, 4.6%; branch 3 at q = (0, 1/3, 0), ×2, 25 cm⁻¹, 3.2 km/s, 19 ps, 4.5%; branch 3 at q = (1/9, 0, 0), ×2, 21 cm⁻¹, 3.5 km/s, 22 ps, 4.4%; branch 4 at q = (1/9, 0, 1/3), ×4, 34 cm⁻¹, 2.1 km/s, 14 ps, 2.7%; branch 2 at q = (1/9, 1/3, 0), ×4, 20 cm⁻¹, 2.0 km/s, 17 ps, 2.6%; branch 2 at q = (1/9, 1/3, 1/3), ×8, 26 cm⁻¹, 1.8 km/s, 10 ps, 2.5%; branch 2 at q = (1/9, 0, 0), ×2, 12 cm⁻¹, 2.0 km/s, 36 ps, 2.4%; branch 1 at q = (1/9, 1/3, 1/3), ×8, 25 cm⁻¹, 1.7 km/s, 11 ps, 2.2%. The modes nearest Γ also stand for the longer waves that the mesh misses, so their shares, and those of the lowest frequencies, depend on the mesh. The four-phonon rates are sampled at random, so the lifetime and share of a mode that is scattered mostly that way can be far off.", "It would be 27% higher without four-phonon scattering, the same with one isotope of each element, and the same by relaxation times, which treat every collision as resisting the flow. Tunnelling between modes gives 36% of it, or 0.38 W/(m K), which is left out of the shares of the heat above. Our own correction for the longest sound waves, which phono3py's mesh samples poorly, gives 10% of the conductivity. In grains of 100 nm, whose walls scatter every phonon, it is 0.92 W/(m K), or 88% as much. That includes 0.38 W/(m K) of tunnelling, which was calculated again with the walls' scattering added to the modes' widths. Of the heat in those grains, tunnelling aside, half is carried below 34 cm⁻¹ and nine tenths below 169, and the lowest three branches carry 55%. With tunnelling, the conductivity within such a grain is 1.16 W/(m K) along a, 0.81 along b and 0.80 along c. Tunnelling isn't calculated again for the mean values without four-phonon scattering and with one isotope of each element, but is held at 0.38 W/(m K).", "By the fitted force constants, the lowest optical mode at Γ is 34 cm⁻¹, with 95% of its kinetic energy on Cs (51% on Cs2 and 44% on Cs1); and the lowest mode of the waves that double the cell, at q = (0, 0, 1/2), is 23 cm⁻¹, moving the atoms mostly along b, with 90% of its kinetic energy on Cs (49% on Cs2 and 41% on Cs1). Under 40 cm⁻¹ the fit can be off by tens of cm⁻¹, and can hide a weak instability. A mode can be low because its atoms are heavy, so these shares needn't show which atom is held most loosely.", "At 600 K its phonons are strongly damped. Heat then also shifts their frequencies, which is left out, and can change the value by a third or more. Hydrogen's zero-point motion is large, and its effect on the force constants is left out. In our test, r²SCAN gave LiH 1.5 times its measured conductivity, and NaH 3 times a pressed pellet's.", "A separate calculation of its harmonic spectrum, by frozen waves, found no imaginary mode at its own wavevectors."]}, "run_times": {"this_property": ["Drawing of randomly displaced supercells: 2 s on 4 vCPUs (AMD EPYC).", "r²SCAN single point, 48 runs: from 7 s (136 atoms, 2 k-points) to 72 s (170 atoms, 2×2×2 k-mesh) on 16 vCPUs (AMD EPYC), summing to 16 min.", "r²SCAN DFPT permittivity and Born charges with their ground state (34 atoms, 16 k-points, further k-points of its own for the field's response): 20 s on 16 vCPUs (AMD EPYC).", "phono3py and FourPhonon, phonon Boltzmann transport with three-phonon scattering and randomly sampled four-phonon processes, after a fit of force constants to given forces (34 atoms, 162 three-phonon q-points): 5.5 min on 16 vCPUs (Intel Xeon).", "Together these used 5.7 vCPU-hours."]}}